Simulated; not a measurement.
{"formula": "TaCo3Zn2", "space_group": "Cmmm", "property": "magnetic ground state among collinear orders", "method": {"name": "r²SCAN", "program": "dft", "known_error": "On metals of V to Ni other than oxides and halides in our tests, it told rightly whether a magnet has a net moment or is an antiferromagnet in 82 of 96, made strong magnets' net moments 14% too large on average, and gave moments to 13 of 22 that have no magnetic order. Its competing phases and elements may have used any of our builds. Put on one zero, their energies agreed within 0.13 meV per atom in nine of ten, but about one magnetic run in fifty ended in another state."}, "notes": ["The moments are spins alone, and a site's is that within a sphere whose radius is about 0.4 of its atom's shortest bond.", "A label such as Co1 counts that element's sites, in the structure's order.", "The values with spin–orbit coupling rest on a further run, with no atom moved and the spins started along c. All the others leave it out.", "r²SCAN puts the magnetic metals Cr, Fe and Co too low in energy beside many of their compounds, so one that has been made can seem unstable, most of all where that element is among its competing phases.", "Plain r²SCAN's moments in the antiferromagnetic metals that we tested were about right where the measured ones are large, but 1 to 2 μB too high where those are about 2 μB or less. Plain r²SCAN also gives moments, small or large, to many metals that have no magnetic order."], "caution": "Some of these results are doubtful; see the notes after them.", "structure": {"cell": {"a": 4.21, "b": 12.616, "c": 5.668}, "sites": [["Ta", "4i", 0, 0.1593, 0], ["Co", "4k", 0, 0, 0.263], ["Co", "8n", 0, 0.331, 0.2506], ["Zn", "2b", 0.5, 0, 0], ["Zn", "2c", 0.5, 0, 0.5], ["Zn", "4j", 0, 0.1685, 0.5]], "relaxed_in": "r²SCAN", "starting_structure": "a calculated one from the Alexandria database"}, "values": {"magnetic_order": "antiferromagnetic", "kind_of_order_is_decided_in_this_method": true, "net_moment_μB_per_formula_unit": 0.0, "site_moments_μB": {"Co1": [1.17, -1.17], "Co2": [1.19, -1.19]}, "with_spin_orbit": {"sizes_of_spin_moments_μB": {"Co": 1.18}}, "without_it_on_the_same_k_points": {"sizes_of_spin_moments_μB": {"Co": 1.19}}, "list_of_orders": [{"order": "the ground state's order (spins opposed in all of the Co1–Co1 pairs at 2.67 Å, all of the Co2–Co2 pairs at 2.83 Å and none at 2.92 Å)", "energy_meV_per_magnetic_atom": -94}, {"order": "spins opposed in all of the Co1–Co1 pairs at 2.67 Å, half of the Co2–Co2 pairs at 2.83 Å and half at 2.92 Å", "energy_meV_per_magnetic_atom": -47}, {"order": "spins opposed in all of the Co1–Co1 pairs at 2.67 Å, half of the Co2–Co2 pairs at 2.83 Å and none at 2.92 Å (0.9 μB on Co)", "energy_meV_per_magnetic_atom": -46}, {"order": "parallel spins (0.6 μB on Co)", "energy_meV_per_magnetic_atom": 0}]}, "ground_state": {"method": "r²SCAN", "program": "dft", "energy_above_hull_meV_per_atom": 43}, "notes_on_the_results": {"notes": ["By their coarse meshes of k-points, the list's energies can be several meV off.", "Spins are opposed in all of the Co1–Co1 pairs at 2.69 Å and in all of the Co2–Co2 pairs at 2.83 Å. The spins form alternating (001) layers, 2.8 to 2.9 Å apart.", "This is the lowest state found from 36 collinear starts. The list's distances and energies, per Co, are from rougher runs with fewer k-points, on the structure relaxed from parallel spins. With the two compared states relaxed and with the full k-points, this state lies 100 meV per Co below parallel spins. The list leaves out further states, from −34 up."]}}